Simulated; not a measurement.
{"material": "amorphous SiO₂/largely crystalline HfO₂ with an oxide layer of 50% V and 50% Y, at 3.6×10¹⁴ cations/cm²", "family": "thinner and thicker dipole layers between amorphous silica and largely crystalline hafnia", "design": {"dopant": "V", "codopant": "Y", "share": 50, "cations": 4}, "added_cations_1e14_per_cm2": {"V": 1.81, "Y": 1.81}, "method": "Learned potentials made this structure. NEP89 quenched the two films, and PET-MAD relaxed them, and then, with every mass set to 25 u, melted the middle of the stack at 5000 K, held it at 3200 K for 4.5 ps, cooled it to 1400 K in 9 ps and then to 100 K, and relaxed it. r²SCAN at 500 eV (PAW, Γ point, dipole correction) then relaxed it for up to 12 steps, towards 0.12 eV/Å. Atoms tagged 0 stayed where the potentials put them, and those tagged 2 moved as one body. The undoped stacks' and crystalline oxides' values were calculated beforehand in the DFT code, with the same PAW files. A threshold shift is the vacuum step of a blank, which is the same stack with a layer of HfO₂, less this stack's. The blank's layer has as many cations as this one. What HSE06 adds to the blank is taken from a blank with eight. No cell was tested for whether bonds still join the silica to the hafnia.", "check_against_measurements": "At this dose the method failed its check. With La, Al and Y, mean shifts from the blank were 0.165 V off, where predicting no shift gives 0.166, though the three came out in the measured order. From the stack with no layer, which wasn't the check's zero, they were 0.05 V off. The measured values were interpolated or scaled from other doses, and the other elements and quantities are unchecked at this one. No measured shift was compared for V. Measured with Y alone, in other stacks: −0.14 V for 0.1 nm of its oxide, and −0.22 V for 0.7 nm (Zheng et al., IEEE Transactions on Electron Devices, 2022).", "limits": "There is no silicon channel, gate metal or fixed charge, and the layer was put at the interface by hand. The potentials have no explicit long-range electrostatics. PET-MAD's energies favour large dipoles more than r²SCAN's do, so it probably exaggerates differences between layers. The slab's free faces can set its gap. The melt's height is fixed by an assumed volume for each oxide, which the added thickness mostly repeats.", "note": "This is one small glass. Its step scatters from glass to glass by 0.6 to 1.2 V, depending on the layer, so only the mean of many is a prediction. A state's shares are as the DFT code divides it among the atoms, and another division would give other shares.", "zero_of_the_shifts": "The blank only adds HfO₂ to HfO₂, which should shift nothing, yet its vacuum step lies 0.21 ± 0.05 V from that of the stack with no layer, for an unknown cause. So the zero of these shifts is unsure by about that much, and those from the blank were mostly more negative than the measured ones. This layer's mean shift is negative from the blank and positive from the stack with no layer, so the calculation doesn't show which way it moves a threshold.", "threshold_shift_of_all_cells_V": {"mean": -0.202, "standard_error": 0.075, "cells": 128, "mean_from_the_stack_with_no_layer": 0.011}, "r2SCAN": {"vacuum_step_hafnia_less_silica_eV": -0.146, "slab_gap_eV": 3.509, "highest_filled_state_shares": {"O": 0.95, "Si": 0.0, "Hf": 0.03, "Y": 0.0, "V": 0.01}, "lowest_empty_state_shares": {"O": 0.29, "Si": 0.0, "Hf": 0.07, "Y": 0.0, "V": 0.64}, "threshold_shift_V": -0.777, "largest_force_left_eV_per_angstrom": 0.048, "dopants": {"V": {"effective_coordination_number": 3.76, "oxygen_bond_angstrom": 1.698, "share_of_its_oxygens_on_Si": 0.12, "share_of_its_oxygens_on_Hf": 0.62}, "Y": {"effective_coordination_number": 5.26, "oxygen_bond_angstrom": 2.241, "share_of_its_oxygens_on_Si": 0.18, "share_of_its_oxygens_on_Hf": 0.73}}, "Si_O_Si_bridges": 41, "oxygens_on_one_Si": 13, "O_O_bonds": 0}, "structure_from_the_learned_potentials": {"cell_angstrom": [10.5, 10.5, 28.0], "elements": "O O Si Si Si O O O Si O O Si O O Si O Si O Si Si O O O O O Si O Si O O O O Si O Si Si O O Si O O O O Si O O O O O O Si O O Si O O O O O O Si O Si O Si Si O O O Si Si O O O O O O O Hf O O Hf O Hf O Hf Hf O Hf O Hf Hf O O Hf O O O Hf O O O O O O Hf O O Hf O O Hf O O Hf O Hf O Hf O Hf Hf Hf O Hf O Hf O O O Hf O O O O O O O O O Hf O O Hf O O Y V Y O O O O V O O", "tags": "111000111001100110111010000111100000001000100111101011110011111010111000221111211121221112211211222122211221112111112111122122111212121122111112111111111111", "positions_angstrom": [[5.838, 0.45, 11.163], [9.645, 0.79, 10.26], [0.641, 6.102, 11.219], [5.177, 0.056, 6.748], [10.236, 8.836, 7.134], [8.065, 0.122, 8.447], [7.276, 2.544, 15.364], [3.708, 1.196, 9.918], [10.441, 3.495, 12.963], [1.141, 4.42, 7.528], [4.697, 5.555, 5.568], [5.774, 3.193, 15.289], [9.947, 1.743, 19.4], [2.021, 5.082, 5.163], [1.091, 3.98, 5.962], [1.595, 6.955, 12.156], [6.293, 0.004, 12.73], [6.965, 6.523, 6.711], [9.057, 9.998, 9.542], [4.95, 3.821, 9.188], [1.587, 5.868, 9.771], [5.476, 10.496, 8.311], [7.954, 6.897, 9.013], [4.266, 1.364, 6.349], [8.49, 2.088, 6.719], [3.159, 6.142, 5.693], [2.283, 10.496, 5.378], [5.304, 0.93, 9.693], [5.624, 4.656, 16.131], [1.288, 2.373, 9.941], [4.684, 4.446, 10.611], [9.384, 10.019, 6.338], [2.674, 8.983, 5.892], [4.204, 9.258, 6.469], [2.622, 1.268, 6.362], [8.585, 3.684, 6.375], [8.774, 4.814, 7.555], [2.877, 6.382, 7.281], [2.609, 2.033, 9.111], [6.706, 0.15, 6.142], [2.934, 7.616, 5.01], [1.292, 8.655, 6.723], [1.458, 0.104, 11.331], [8.154, 0.487, 6.869], [1.854, 2.555, 5.783], [8.351, 8.979, 10.56], [3.3, 3.524, 8.645], [6.74, 9.33, 18.633], [2.531, 3.526, 16.904], [9.471, 7.399, 6.941], [8.312, 1.937, 14.24], [7.084, 4.106, 5.784], [7.024, 6.77, 11.313], [0.493, 1.32, 10.912], [8.95, 3.325, 13.58], [6.447, 8.903, 12.595], [10.009, 3.853, 5.528], [5.543, 4.683, 7.931], [7.527, 0.999, 13.11], [9.806, 6.797, 10.699], [8.293, 7.348, 10.52], [4.446, 7.019, 12.315], [5.226, 9.486, 15.397], [2.164, 1.002, 7.921], [6.042, 7.327, 12.485], [2.068, 5.464, 8.344], [5.427, 3.519, 13.769], [5.808, 2.426, 9.228], [0.343, 6.287, 14.702], [8.352, 6.4, 7.574], [6.032, 5.204, 6.458], [10.206, 9.215, 8.715], [9.488, 3.351, 21.346], [1.983, 10.212, 20.727], [10.321, 4.268, 16.845], [7.22, 6.844, 17.649], [8.964, 7.3, 13.177], [9.777, 7.02, 17.421], [3.425, 8.612, 21.176], [4.679, 6.825, 17.298], [9.456, 1.034, 14.925], [8.407, 8.726, 17.401], [10.067, 8.696, 22.99], [6.024, 3.746, 20.015], [2.013, 1.617, 22.652], [3.194, 1.576, 20.989], [0.347, 10.246, 15.605], [5.105, 5.735, 20.003], [1.44, 4.847, 15.555], [4.242, 3.394, 21.142], [8.8, 1.433, 21.141], [2.906, 8.177, 17.036], [3.011, 5.58, 14.307], [6.924, 4.768, 21.886], [5.983, 0.015, 20.093], [2.249, 6.262, 16.908], [9.879, 7.046, 21.105], [7.326, 7.759, 22.917], [6.05, 6.632, 21.965], [4.46, 8.032, 15.054], [9.994, 10.187, 20.851], [1.618, 3.568, 20.852], [2.094, 8.664, 22.806], [6.9, 1.927, 20.336], [5.419, 0.039, 14.166], [0.74, 6.938, 22.566], [1.837, 6.828, 20.867], [2.176, 1.698, 19.148], [5.742, 7.459, 18.966], [4.883, 3.411, 18.448], [2.006, 5.043, 22.875], [3.564, 1.463, 17.389], [4.215, 10.014, 16.596], [6.634, 8.815, 15.967], [0.659, 0.191, 18.911], [3.744, 8.285, 19.114], [8.833, 5.256, 21.107], [3.304, 9.48, 12.904], [8.747, 5.286, 17.561], [8.19, 5.941, 15.58], [0.244, 7.259, 19.174], [3.137, 5.188, 21.166], [0.625, 3.4, 22.546], [7.715, 4.461, 19.169], [8.496, 8.555, 21.512], [10.009, 1.435, 22.834], [6.153, 6.628, 15.73], [10.071, 5.288, 19.334], [9.179, 8.502, 19.313], [7.493, 10.349, 21.51], [3.848, 4.908, 17.652], [10.03, 5.226, 22.887], [1.366, 8.699, 18.344], [5.51, 8.404, 20.728], [7.478, 6.924, 20.484], [1.517, 0.555, 14.143], [4.055, 6.779, 22.227], [4.421, 0.036, 21.414], [1.818, 8.629, 15.37], [2.631, 5.035, 19.187], [2.91, 7.527, 13.572], [4.556, 0.923, 19.048], [9.735, 10.258, 17.438], [0.801, 10.285, 22.44], [9.396, 8.684, 15.457], [3.285, 1.927, 12.582], [3.861, 4.175, 12.654], [9.333, 7.052, 14.699], [0.911, 3.525, 18.739], [1.653, 0.571, 17.028], [0.115, 2.093, 12.223], [0.224, 4.664, 11.839], [1.112, 3.602, 14.054], [2.479, 0.458, 12.772], [6.395, 6.528, 13.828], [4.745, 2.17, 16.002]]}, "structure_after_r2SCAN": {"cell_angstrom": [10.5, 10.5, 28.0], "elements": "O O Si Si Si O O O Si O O Si O O Si O Si O Si Si O O O O O Si O Si O O O O Si O Si Si O O Si O O O O Si O O O O O O Si O O Si O O O O O O Si O Si O Si Si O O O Si Si O O O O O O O Hf O O Hf O Hf O Hf Hf O Hf O Hf Hf O O Hf O O O Hf O O O O O O Hf O O Hf O O Hf O O Hf O Hf O Hf O Hf Hf Hf O Hf O Hf O O O Hf O O O O O O O O O Hf O O Hf O O Y V Y O O O O V O O", "tags": "111000111001100110111010000111100000001000100111101011110011111010111000221111211121221112211211222122211221112111112111122122111212121122111112111111111111", "positions_angstrom": [[5.958, 0.557, 11.126], [9.691, 0.856, 10.251], [0.781, 6.275, 11.208], [5.177, 0.056, 6.748], [10.236, 8.836, 7.134], [8.065, 0.122, 8.447], [7.458, 2.721, 15.286], [3.745, 1.203, 9.898], [10.639, 3.67, 12.954], [1.141, 4.42, 7.528], [4.697, 5.555, 5.568], [6.001, 3.455, 15.186], [10.31, 2.076, 19.333], [2.021, 5.082, 5.163], [1.091, 3.98, 5.962], [1.747, 7.18, 12.086], [6.483, 0.189, 12.684], [6.965, 6.523, 6.711], [9.1, 10.058, 9.538], [4.954, 3.839, 9.178], [1.656, 5.943, 9.758], [5.476, 10.496, 8.311], [8.011, 6.916, 9.019], [4.266, 1.364, 6.349], [8.49, 2.088, 6.719], [3.159, 6.142, 5.693], [2.283, 10.496, 5.378], [5.346, 0.964, 9.672], [5.905, 4.923, 16.016], [1.309, 2.43, 9.883], [4.691, 4.523, 10.569], [9.384, 10.019, 6.338], [2.674, 8.983, 5.892], [4.204, 9.258, 6.469], [2.622, 1.268, 6.362], [8.585, 3.684, 6.375], [8.774, 4.814, 7.555], [2.877, 6.382, 7.281], [2.638, 2.038, 9.098], [6.706, 0.15, 6.142], [2.934, 7.616, 5.01], [1.292, 8.655, 6.723], [1.519, 0.232, 11.343], [8.154, 0.487, 6.869], [1.854, 2.555, 5.783], [8.409, 9.044, 10.557], [3.324, 3.518, 8.626], [7.072, 9.644, 18.567], [2.796, 3.814, 16.849], [9.471, 7.399, 6.941], [8.506, 2.131, 14.17], [7.084, 4.106, 5.784], [7.132, 6.879, 11.323], [0.53, 1.42, 10.904], [9.144, 3.544, 13.565], [6.651, 9.084, 12.609], [10.009, 3.853, 5.528], [5.543, 4.683, 7.931], [7.724, 1.201, 13.021], [9.908, 6.892, 10.682], [8.391, 7.417, 10.503], [4.602, 7.279, 12.295], [5.459, 9.731, 15.334], [2.164, 1.002, 7.921], [6.196, 7.522, 12.48], [2.068, 5.464, 8.344], [5.626, 3.738, 13.667], [5.825, 2.458, 9.198], [0.645, 6.577, 14.607], [8.352, 6.4, 7.574], [6.032, 5.204, 6.458], [10.206, 9.215, 8.715], [9.855, 3.687, 21.285], [2.349, 10.548, 20.666], [10.608, 4.564, 16.792], [7.534, 7.146, 17.604], [9.183, 7.574, 13.139], [10.107, 7.35, 17.376], [3.792, 8.948, 21.115], [4.984, 7.092, 17.258], [9.662, 1.248, 14.851], [8.716, 9.037, 17.378], [10.434, 9.032, 22.93], [6.392, 4.078, 19.982], [2.38, 1.953, 22.591], [3.561, 1.912, 20.928], [0.612, 10.522, 15.572], [5.486, 6.078, 20.006], [1.687, 5.096, 15.506], [4.609, 3.73, 21.081], [9.166, 1.769, 21.08], [3.207, 8.435, 16.974], [3.234, 5.8, 14.242], [7.29, 5.104, 21.826], [6.344, 0.351, 20.032], [2.526, 6.543, 16.815], [10.246, 7.382, 21.044], [7.692, 8.095, 22.856], [6.417, 6.968, 21.905], [4.671, 8.284, 15.016], [10.36, 10.523, 20.79], [1.984, 3.904, 20.792], [2.461, 9.0, 22.745], [7.264, 2.257, 20.265], [5.602, 0.284, 14.101], [1.106, 7.274, 22.505], [2.203, 7.164, 20.806], [2.53, 2.02, 19.084], [6.063, 7.767, 18.92], [5.271, 3.779, 18.396], [2.372, 5.379, 22.814], [3.85, 1.716, 17.336], [4.479, 10.286, 16.544], [6.875, 9.083, 15.885], [0.999, 0.515, 18.863], [4.079, 8.585, 19.06], [9.2, 5.592, 21.046], [3.478, 9.695, 12.852], [9.086, 5.622, 17.538], [8.493, 6.259, 15.528], [0.595, 7.587, 19.119], [3.503, 5.524, 21.106], [0.992, 3.736, 22.486], [8.078, 4.8, 19.13], [8.862, 8.891, 21.451], [10.376, 1.771, 22.773], [6.443, 6.908, 15.694], [10.431, 5.62, 19.27], [9.534, 8.834, 19.259], [7.859, 10.685, 21.449], [4.169, 5.166, 17.538], [10.396, 5.562, 22.826], [1.699, 9.026, 18.279], [5.876, 8.74, 20.668], [7.85, 7.261, 20.425], [1.747, 0.838, 14.098], [4.422, 7.115, 22.166], [4.788, 0.372, 21.353], [2.071, 8.914, 15.324], [3.016, 5.356, 19.111], [3.063, 7.745, 13.537], [4.919, 1.253, 18.974], [10.046, 10.557, 17.397], [1.168, 10.621, 22.379], [9.657, 8.965, 15.406], [3.454, 2.109, 12.454], [3.972, 4.318, 12.631], [9.623, 7.344, 14.646], [1.259, 3.848, 18.693], [1.932, 0.894, 16.962], [0.225, 2.27, 12.188], [0.427, 4.84, 11.85], [1.334, 3.8, 14.021], [2.639, 0.653, 12.698], [6.578, 6.716, 13.804], [4.946, 2.484, 15.927]]}, "run_times": ["melt and quench of 2 cells with the learned potential PET-MAD, 64 runs (156 atoms): 1,928 to 7,287 s each on 4 vCPUs (AMD EPYC, Intel Xeon).", "r²SCAN relaxation, 128 runs (156 atoms): 80 to 894 s each on 16 vCPUs (AMD EPYC, Intel Xeon).", "HSE06 single point, 4 runs (156 atoms): 507 to 569 s each on 16 vCPUs (AMD EPYC)."]}